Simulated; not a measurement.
{"title": "H₂O(g) + Cl* → OH* + HCl(g), at a surface Ga atom on GaN(10-10)", "sort": "exchange with a surface group", "process": "epitaxy on GaN from the vapour, or its doping, pretreatment or contamination", "equation": "H₂O(g) + Cl* → OH* + HCl(g)", "surface": "GaN(10-10): the unreconstructed m-plane. It is clean but for the reacting site. The site is two bonded surface atoms (Ga and N), of which the first bears Cl and the second H. The step takes place at the first of those two atoms. In the equation, * marks a group on the surface.", "molecules": ["water"], "series": [{"series": "exchange with a surface group, as the reaction changes (crystal: GaN; face: (10-10); cover of the other sites: none; other atom's group: H; at a surface Ga atom)", "what_changes": "the reaction", "here": "H₂O(g) + Cl* → OH* + HCl(g)"}, {"series": "exchange with a surface group, as the crystal changes (reaction: H₂O(g) + Cl* → OH* + HCl(g); face: (10-10); cover of the other sites: none; other atom's group: H)", "what_changes": "the crystal", "here": "GaN, at a surface Ga atom"}, {"series": "exchange with a surface group, as the face changes (reaction: H₂O(g) + Cl* → OH* + HCl(g); crystal: GaN; cover of the other sites: none; other atom's group: H; at a surface Ga atom)", "what_changes": "the face", "here": "(10-10)"}], "method": {"slab": "The slab has 6 atomic layers, and was built at the bulk's r²SCAN+rVV10 lattice constants. Its lowest two layers are held, as is the underside's ending of H. The top's reconstruction and cover were chosen, and weren't tested against others. For this record DFT relaxed all but the 48 held atoms of the slab's 114 (Ga₄₈N₄₈H₁₇Cl), in a periodic cell of 12.71 by 10.35 Å at 90° (1.32 nm²) that is 22.5 Å high.", "dft": "Plane-wave PAW DFT in our DFT code, with a cutoff of 540 eV (around which the plane waves fade out), a 2×2 mesh of k-points shifted from Γ by 0.5 and 0.5 of a step, Gaussian smearing of 0.02 eV and a dipole correction. Each gas is one molecule in a box, at the same cutoff. Structures were converged on r²SCAN+rVV10's own forces, to 0.03 eV/Å unless a doubt says otherwise, by our optimiser, in which a learned potential only chooses the next point. Each energy is then a single point with a search for lower electronic states, magnetic ones included. The values in HSE06-D3(BJ), rev-vdW-DF2, RPBE and ωB97M-V are such single points on r²SCAN+rVV10's structures, and not those methods' own minima or saddles. RPBE has no dispersion term, so can put a state that dispersion binds, as it does a large adsorbed molecule, far too high.", "search": "Paths were searched with the potential PET-MAD (PET-MAD-S 1.6, learned from r²SCAN without spin), with D3(BJ) added. From 1 choice of reacting atoms it relaxed 80 poses with the bonds half made, tried to climb from 16 of them to saddles, and drove the bonds from 26 other starts, and found 6 paths, repeats included. One of the lowest paths was then tried in DFT. A lower path, or another reaction altogether, may exist. Any barrier between the gas and the path's start wasn't searched for in DFT.", "zero_point_terms": "They are harmonic, from the vibrations of 9 atoms at and around the reacting bonds, with all the others held. Each is for r²SCAN+rVV10's own states, and needn't suit a method whose value is between others.", "warnings": "The optimiser's points go through the program's interface for dynamics, which can warn of a trajectory's energy whenever the search jumps to an unrelated structure. A real change of electronic state at a given structure shows against its single point, and is then listed as a doubt."}, "known_errors": ["This sort of step hasn't been checked against measurements. Where 17 of our saddles' energies from the gas were set against experiments, mostly for small molecules on silicon and metals, r²SCAN+rVV10 was off by 0.38 eV on average (70% of their mean size), and too low in 16. On the same structures the error was 0.30 eV (55%) in rev-vdW-DF2, 0.28 eV (51%) in RPBE.", "In 94 random steps of this kind, a second search with two to four times the tries found a path more than 0.1 eV lower, or one with no barrier, in 6, where barriers averaged 1.0 eV. Six slower ones hadn't ended, and neither search can find a mechanism that wasn't among its routes.", "On our structures, mostly of non-metals, VASP's single points repeated 133 of r²SCAN+rVV10's barriers to 0.008 eV on average (1% of their mean size), and 159 reaction energies to 0.012 eV (1%). A finer k-mesh moved such values by under 0.01 eV on average (under 1%), and by 0.17 eV at most.", "Energies are electronic ones, extrapolated to no smearing, with no zero-point, thermal or entropy terms and no spin–orbit coupling. They hold for this slab and coverage, and the slab's size wasn't varied for this case."], "reacting_bonds": {"site_and_mechanism": "the molecule's H atom bonds to the surface group's Cl atom, and the rest of the molecule stays on the surface", "bonds_to_form": ["H116–Cl114"], "bonds_to_break": ["O115–H116"], "pairs_that_the_search_drew_together": ["O115–Ga2"], "bonds_free_to_break_or_stay": ["Ga2–Cl114"]}, "outcome": "No saddle was found. The atoms were dragged into the product's bonding, and fell out of it when they were let go. So as far as it was followed, the step needs only the rise to the products apart. The rest of the way to the gas wasn't calculated.", "values": [{"quantity": "rise with no saddle", "definition": "The energy of the products apart less that of the path's start. r²SCAN+rVV10 found no saddle on the way. The other methods didn't test for one.", "eV": {"r²SCAN+rVV10": 2.76, "HSE06-D3(BJ)": 2.87, "rev-vdW-DF2": 2.51, "RPBE": 2.05, "ωB97M-V": 2.73}, "agreement": "The slab's 4 methods with dispersion span 0.36 eV, or 13% of r²SCAN+rVV10's value.", "zero_point_term_to_add_eV": {"r²SCAN+rVV10": -0.16}}, {"quantity": "adsorption energy", "definition": "The energy of the path's start less that of the reactants apart. It's negative where the gas binds, before it reacts. Only places near the reacting sites were searched.", "eV": {"r²SCAN+rVV10": -1.74, "HSE06-D3(BJ)": -1.66, "rev-vdW-DF2": -1.56, "RPBE": -1.07, "ωB97M-V": -1.65}, "agreement": "The slab's 4 methods with dispersion agree on the sign, and span 0.18 eV, or 10% of r²SCAN+rVV10's value. RPBE, without dispersion, has the same sign as r²SCAN+rVV10.", "zero_point_term_to_add_eV": {"r²SCAN+rVV10": 0.09}}, {"quantity": "reaction energy", "definition": "The energy of the products apart less that of the reactants apart. It's negative where the step releases energy. The surface after was relaxed from this path's end, and may not be in its lowest form.", "eV": {"r²SCAN+rVV10": 1.02, "HSE06-D3(BJ)": 1.21, "rev-vdW-DF2": 0.95, "RPBE": 0.98, "ωB97M-V": 1.08}, "agreement": "The slab's 4 methods with dispersion agree on the sign, and span 0.26 eV, or 25% of r²SCAN+rVV10's value. RPBE, without dispersion, has the same sign as r²SCAN+rVV10.", "zero_point_term_to_add_eV": {"r²SCAN+rVV10": -0.06}}, {"quantity": "reaction energy to the lowest product found", "definition": "The same equation's energy, to the lowest product of a separate search over sites and conformers, which a learned potential proposed and DFT relaxed. No path to that product was calculated. This case's series take this value. In it Ga1 is bonded to N5, N22 and N21; Ga2 is bonded to O115, N23, N22 and N6; O115 is bonded to H117 and Ga2.", "eV": {"r²SCAN+rVV10": 0.66, "HSE06-D3(BJ)": 0.77, "rev-vdW-DF2": 0.63, "RPBE": 0.6, "ωB97M-V": 0.7}, "agreement": "The slab's 4 methods with dispersion agree on the sign, and span 0.14 eV, or 21% of r²SCAN+rVV10's value. RPBE, without dispersion, has the same sign as r²SCAN+rVV10."}], "states": {"about": "All of these are r²SCAN+rVV10's, unless a key names another method. An atom's number is its place in the cell, and a bonded neighbour is any atom within about 1.3 times the sum of the covalent radii, which at a saddle can be a mere contact. Energies count from the surface before the step, with any arriving gas far away. Stiff vibrations are the harmonic ones above 1300 cm⁻¹, of the atoms around the reacting bonds alone. A slab's gap and edges are those of the whole thin slab at its k-points, surface states and underside included, so they aren't the material's own. Those points omit Γ, so they can overstate even the slab's gap, and serve only to compare states. Where a molecule has no bound empty level, its LUMO is a state of its box. The dipole is the whole cell's, and is positive where its positive end is on top.", "in_order": [{"state": "the surface before the step", "is": "a minimum", "lengths_Å": {"Ga2–Cl114": 2.17}, "stiff_vibrations_per_cm": [3446], "bonded_neighbours_Å": {"Ga2": "N22 1.94, N23 1.94, N6 1.95, Cl114 2.17", "Cl114": "Ga2 2.17"}, "bader_charges_e": {"Ga2": 1.69, "Cl114": -0.64}, "gap_eV": {"r²SCAN+rVV10": 2.65, "HSE06-D3(BJ)": 3.49}, "band_edges_from_the_vacuum_eV": {"r²SCAN+rVV10": {"highest_filled": -6.19, "lowest_empty": -3.54}, "HSE06-D3(BJ)": {"highest_filled": -6.63, "lowest_empty": -3.14}}, "dipole_e_Å": -0.11}, {"state": "the arriving gas", "is": "a molecule of H₂O", "lengths_Å": {"O115–H116": 0.96}, "stiff_vibrations_per_cm": [1642, 3812, 3915], "bonded_neighbours_Å": {"O115": "H116 0.96, H117 0.96", "H116": "O115 0.96"}, "bader_charges_e": {"O115": -1.14, "H116": 0.57}, "homo_lumo_gap_eV": {"r²SCAN+rVV10": 7.22, "HSE06-D3(BJ)": 7.97}}, {"state": "the path's start", "is": "a minimum", "energy_eV": -1.74, "lengths_Å": {"H116–Cl114": 3.61, "O115–H116": 1.05, "O115–Ga2": 3.68, "Ga2–Cl114": 2.21}, "stiff_vibrations_per_cm": [1628, 2209, 3448, 3548], "bonded_neighbours_Å": {"Ga2": "N22 1.92, N23 1.93, N6 1.95, Cl114 2.21", "Cl114": "Ga2 2.21", "O115": "H117 0.98, H116 1.05, Ga1 1.98", "H116": "O115 1.05"}, "bader_charges_e": {"Ga2": 1.68, "Cl114": -0.65, "O115": -1.24, "H116": 0.62, "sum over the atoms from the gas": 0.0}, "gap_eV": {"r²SCAN+rVV10": 2.63, "HSE06-D3(BJ)": 3.49}, "dipole_e_Å": 0.06, "other_bonds_since_the_reactants": "Ga1–O115 formed"}, {"state": "the path's end", "is": "no minimum, but the point to which the atoms were dragged", "energy_eV": -0.22, "lengths_Å": {"H116–Cl114": 1.48, "O115–H116": 1.33, "O115–Ga2": 2.94, "Ga2–Cl114": 2.35}, "other_bonds_since_the_reactants": "Ga1–O115 formed"}, {"state": "the surface after the step", "is": "a minimum", "lengths_Å": {"O115–Ga2": 1.94}, "stiff_vibrations_per_cm": [3457, 3814], "bonded_neighbours_Å": {"Ga2": "N22 1.90, N6 1.95, N23 1.96, O115 1.94", "O115": "H117 0.96, Ga2 1.94, Ga1 2.18"}, "bader_charges_e": {"Ga2": 1.74, "O115": -1.24}, "gap_eV": {"r²SCAN+rVV10": 2.6, "HSE06-D3(BJ)": 3.43}, "band_edges_from_the_vacuum_eV": {"r²SCAN+rVV10": {"highest_filled": -5.5, "lowest_empty": -2.9}, "HSE06-D3(BJ)": {"highest_filled": -5.93, "lowest_empty": -2.5}}, "dipole_e_Å": 0.42, "other_bonds_since_the_reactants": "Ga1–O115 formed"}, {"state": "the leaving gas", "is": "a molecule of HCl", "lengths_Å": {"H116–Cl114": 1.28}, "stiff_vibrations_per_cm": [2972], "bonded_neighbours_Å": {"Cl114": "H116 1.28", "H116": "Cl114 1.28"}, "bader_charges_e": {"Cl114": -0.29, "H116": 0.29}, "homo_lumo_gap_eV": {"r²SCAN+rVV10": 7.77, "HSE06-D3(BJ)": 8.29}}]}, "structures": {"about": "Positions in Å of the reacting groups and the atoms that hold them, with the vacuum along +z. The slab is periodic in its plane, so two bonded atoms may be printed a cell apart. The minima and saddles are r²SCAN+rVV10's.", "the path's start": "Ga1 1.59 2.64 13.85; Ga2 4.75 2.56 13.90; N6 4.76 4.51 13.85; N22 3.19 1.93 12.97; N23 6.34 1.92 13.00; Cl114 4.68 2.10 16.06; O115 1.60 1.49 15.46; H116 1.60 0.52 15.05; H117 2.44 1.59 15.94", "the surface after the step": "Ga1 1.74 2.67 13.84; Ga2 4.61 2.55 13.87; N6 4.76 4.49 13.86; N22 3.17 1.89 12.82; N23 6.29 1.93 13.08; O115 3.32 2.31 15.30; H117 3.36 2.79 16.13"}, "run_times": ["relaxations with the learned potential PET-MAD and D3(BJ) (114 atoms): 39 s on 8 vCPUs (AMD EPYC).", "search for the step's paths with the learned potential PET-MAD and D3(BJ), 2 runs (117 atoms): 2,399 to 5,081 s each on 16 vCPUs (AMD EPYC).", "r²SCAN+rVV10 relaxation in our DFT code, with the learned potential PET-MAD choosing the steps, 7 runs (114 to 117 atoms): 61 to 316 s each on 16 vCPUs (AMD EPYC, Intel Xeon).", "r²SCAN+rVV10 single point in our DFT code, with a search for lower electronic states, 9 runs (114 to 117 atoms): 110 to 414 s each on 16 vCPUs (AMD EPYC, Intel Xeon).", "r²SCAN+rVV10 relaxation of a molecule in our DFT code, with the learned potential PET-MAD choosing the steps, 2 runs (2 to 3 atoms): 17 to 38 s each on 8 vCPUs (AMD EPYC, Intel Xeon).", "r²SCAN+rVV10 single point of a molecule in our DFT code, with a search for lower electronic states, 2 runs (2 to 3 atoms): 13 to 28 s each on 8 vCPUs (AMD EPYC, AMD EPYC 9755).", "r²SCAN+rVV10 search for saddles and their ends in our DFT code, with the learned potential PET-MAD choosing the steps (117 atoms): 3,894 s on 16 vCPUs (Intel Xeon).", "search for the lowest product with the learned potential PET-MAD and D3(BJ), 2 runs (117 atoms): 184 to 219 s each on 16 vCPUs (AMD EPYC, Intel Xeon).", "rev-vdW-DF2 single point in our DFT code, with a search for lower electronic states, 3 runs (114 to 115 atoms): 121 to 175 s each on 16 vCPUs (Intel Xeon).", "RPBE single point in our DFT code, with a search for lower electronic states, 3 runs (114 to 115 atoms): 122 to 344 s each on 16 vCPUs (Intel Xeon, Intel Xeon 6975P-C).", "HSE06-D3(BJ) single point in our DFT code, with a search for lower electronic states, 3 runs (114 to 115 atoms): 25 to 32 s each on one H100.", "ωB97M-V single point in our DFT code, with a search for lower electronic states, 3 runs (114 to 115 atoms): 57 to 68 s each on one H100.", "rev-vdW-DF2 single point of a molecule in our DFT code, with a search for lower electronic states, 2 runs (2 to 3 atoms): 9 to 38 s each on 8 vCPUs (AMD EPYC, Intel Xeon).", "RPBE single point of a molecule in our DFT code, with a search for lower electronic states, 2 runs (2 to 3 atoms): 5 to 13 s each on 8 vCPUs (AMD EPYC, Intel Xeon).", "HSE06-D3(BJ) single point of a molecule in our DFT code, with a search for lower electronic states, 2 runs (2 to 3 atoms): 10 to 20 s each on 8 vCPUs (AMD EPYC).", "ωB97M-V single point of a molecule in our DFT code, with a search for lower electronic states, 2 runs (2 to 3 atoms): 30 to 44 s each on 8 vCPUs (AMD EPYC).", "rev-vdW-DF2 single points on 2 structures in our DFT code, with a search for lower electronic states (117 atoms): 338 s on 16 vCPUs (Intel Xeon).", "RPBE single points on 2 structures in our DFT code, with a search for lower electronic states (117 atoms): 326 s on 16 vCPUs (AMD EPYC 9755).", "HSE06-D3(BJ) single points on 2 structures in our DFT code, with a search for lower electronic states (117 atoms): 49 s on one H100.", "ωB97M-V single points on 2 structures in our DFT code, with a search for lower electronic states (117 atoms): 123 s on one H100.", "r²SCAN+rVV10 force constants by finite differences in our DFT code, 3 runs (114 to 117 atoms): 926 to 1,474 s each on 16 vCPUs (AMD EPYC 9755, Intel Xeon, Intel Xeon 6975P-C).", "r²SCAN+rVV10 force constants by finite differences in our DFT code, 2 runs (2 to 3 atoms): 33 to 37 s each on 8 vCPUs (AMD EPYC)."]}